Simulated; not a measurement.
{"formula": "YRuIr2B", "space_group": "P4/mmm", "property": "Mössbauer parameters", "of": {"nucleus": "193Ir"}, "method": {"name": "r²SCAN", "program": "dft", "known_error": "These runs use's own PAW data, which differ from the ground state's."}, "notes": ["Spin–orbit coupling is left out, which can move the gradients at and beside Ir. In our tests it moved some heavy elements' by next to nothing, and Bi's in Bi₂Se₃ by over half."], "structure": {"cell": {"a": 4.164, "c": 4.231}, "sites": [["Y", "1a", 0, 0, 0], ["Ru", "1c", 0.5, 0.5, 0], ["Ir", "2e", 0, 0.5, 0.5], ["B", "1d", 0.5, 0.5, 0.5]], "relaxed_in": "r²SCAN", "starting_structure": "a calculated one from the Alexandria database"}, "values": {"sites": {"Ir": {"isomer_shift_mm_per_s": 0.06, "quadrupole_splitting_mm_per_s": -2.52, "Vzz_1e21_V_per_m2": -15.1, "asymmetry": 0.73, "Vzz_axis": "at right angles to c (towards a neighbouring B)"}}}, "ground_state": {"method": "r²SCAN", "program": "dft", "energy_above_hull_meV_per_atom": 67, "magnetic_order": "none"}, "notes_on_the_results": {"notes": ["The parameters are for atoms at rest. Velocities are for the γ ray of 73 keV. The splitting has the sign of eQVzz, for the ground level's tabulated quadrupole moment Q of +751 mb (Stone, IAEA, INDC(NDS)-0833, 2021).", "By Löwdin's projections in the DFT code, Ir's d orbitals hold 7.91 electrons, and dxy + dx²−y² − (dxz + dyz)/2 − dz² is +0.40, with z along the axis of Vzz. These counts move charge from anions to cations, so they compare only between sites with like neighbours, and to about 0.03 electron. A positive imbalance makes Vzz more positive, but uneven p orbitals, which aren't counted, often outweigh it.", "The isomer shift is against Ir metal, from the density at the nucleus by a straight line that is fitted to the measured shifts of 7 sites. So few sites make the known error itself unsure, and five of them are complex ions, which we calculated in salts of our own choice."]}, "run_times": {"this_property": ["r²SCAN single point with electric field gradients (5 atoms, 5,096 k-points): 34 s on 4 vCPUs (Intel Xeon).", "r²SCAN single point with electric field gradients on a coarser k-mesh as a check (5 atoms, 2,420 k-points): 19 s on 4 vCPUs (Intel Xeon).", "r²SCAN single point (5 atoms, 1,152 k-points): 8 s on 4 vCPUs (AMD EPYC).", "Together these used 4.1 vCPU-minutes."]}}